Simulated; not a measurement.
{"formula": "Zr2TaTe6", "space_group": "C2/m", "property": "plasma frequency and Fermi velocity", "method": {"name": "r²SCAN+rVV10", "program": "The DFT code and BoltzTraP2 26.3.1", "known_error": "In our tests on 28 metals, its plasma frequencies missed the measured ones by 13% in the median and were mostly too high, most of all in the magnets Fe and FeSn, at 1.7 and 2.6 times the measured."}, "notes": ["BoltzTraP2 interpolated the bands from 614 irreducible k-points. The sums over the Fermi surface are at 300 K, without spin–orbit coupling. The plasma frequency is Drude's, unscreened. All electrons are taken to have one mean free path λ, which isn't calculated. Correlations that make electrons heavier are left out."], "structure": {"cell": {"a": 15.186, "b": 3.877, "c": 9.548, "beta": 108.9}, "sites": [["Zr", "4i", 0.3343, 0, 0.6683], ["Ta", "2a", 0, 0, 0], ["Te", "4i", 0.02, 0, 0.3032], ["Te", "4i", 0.311, 0, 0.3547], ["Te", "4i", 0.3619, 0, 0.9819]], "relaxed_in": "r²SCAN+rVV10", "starting_structure": "a calculated one from the Alexandria database"}, "values": {"plasma_frequency_eV": 2.89, "rms_fermi_velocity_1e5_m_per_s": 4.89, "resistivity_times_mean_free_path_1e-16_ohm_m2": 30.3, "lowest_plasma_frequency_eV": 1.14, "highest_plasma_frequency_eV": 3.46, "resistivity_times_mean_free_path_along_best_axis_1e-16_ohm_m2": 21.4, "resistivity_times_mean_free_path_along_worst_axis_1e-16_ohm_m2": 166}, "ground_state": {"method": "r²SCAN+rVV10", "program": "dft", "energy_above_hull_meV_per_atom": 29, "magnetic_order": "none"}, "notes_on_the_results": {"notes": ["The plasma frequency is 3.46 eV along b, 3.43 at 25° from the normal to the ab plane and 1.14 along [10−1], with a root mean square of 2.89. On their own k-mesh, these sums have 0.39 states per eV and atom at the Fermi level.", "The resistivity times λ is 21.4 × 10⁻¹⁶ Ω m² at 26° from the normal to the ab plane, 21.6 along b and 166 along [10−1], with a harmonic mean of 30.3."]}, "run_times": {"this_property": ["r²SCAN+rVV10 single point with band energies, 5 runs (9 atoms, 180 k-points): from 14 s (bands at 86 k-points) to 24 s (bands at 614 k-points) on 16 vCPUs (AMD EPYC), summing to 89 s.", "BoltzTraP2, band interpolation and Boltzmann transport, 3 runs (9 atoms): from 3 s (6 bands, 86 irreducible k-points) to 4 s (7 bands, 614 irreducible k-points) on 4 vCPUs (AMD EPYC), summing to 11 s.", "Together these used 24 vCPU-minutes."]}}